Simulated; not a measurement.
{"formula": "BiAsS3", "space_group": "Pnma", "property": "second-order optical susceptibility", "method": {"name": "the symmetry of the structure as r²SCAN+rVV10 relaxed it, within 0.03 Å", "program": "dft", "known_error": "It is exact for that structure, but the relaxation can lose a weak distortion, and can't find one that the starting structure's symmetry forbids."}, "notes": ["The values leave out spin–orbit coupling.", "The remaining notes are on the crystal's structure and ground state.", "The ground state's two gaps alone don't show whether spin–orbit coupling has inverted the bands.", "Without spin–orbit coupling, the gap in r²SCAN+rVV10 of a compound of Pb, Bi or Po can be far wider than the real one, as it is in PbTe and Bi₂Te₃.", "With spin–orbit coupling a gap in r²SCAN+rVV10 is usually too narrow, unless the bands are inverted, so it needn't be nearer the real one than the gap without."], "structure": {"cell": {"a": 7.889, "b": 9.791, "c": 6.417}, "sites": [["Bi", "4a", 0, 0, 0], ["As", "4c", 0.0192, 0.25, 0.483], ["S", "4c", 0.1103, 0.25, 0.8186], ["S", "8d", 0.1764, 0.0733, 0.3614]], "relaxed_in": "r²SCAN+rVV10", "starting_structure": "a calculated one from the Alexandria database"}, "values": {"powder_d_pm_per_V": 0.0, "largest_d_with_pump_and_harmonic_polarised_alike_pm_per_V": 0.0}, "ground_state": {"method": "r²SCAN+rVV10", "program": "dft", "energy_above_hull_meV_per_atom": 45, "magnetic_order": "none"}, "notes_on_the_results": {"notes": ["It is zero, since the crystal has an inversion centre.", "The remaining notes are on the crystal's structure and ground state.", "The crystal's relaxation began in space group Pna2_1 with 20 atoms in the primitive cell, and ended within 0.03 Å of the higher symmetry of space group Pnma."]}}